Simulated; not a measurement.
{"formula": "LaIn", "space_group": "Pmma", "property": "plasma frequency and Fermi velocity", "method": {"name": "r²SCAN", "program": "The DFT code and BoltzTraP2 26.3.1", "known_error": "In our tests on 28 metals, its plasma frequencies missed the measured ones by 13% in the median and were mostly too high, most of all in the magnets Fe and FeSn, at 1.7 and 2.6 times the measured."}, "notes": ["BoltzTraP2 interpolated the bands from 728 irreducible k-points. The sums over the Fermi surface are at 300 K, without spin–orbit coupling. The plasma frequency is Drude's, unscreened. All electrons are taken to have one mean free path λ, which isn't calculated. Correlations that make electrons heavier are left out."], "caution": "The crystal's structure or ground state is in some doubt; see the notes after the results.", "values": {"plasma_frequency_eV": 2.12, "rms_fermi_velocity_1e5_m_per_s": 3.83, "resistivity_times_mean_free_path_1e-16_ohm_m2": 44.6, "lowest_plasma_frequency_eV": 2.0, "highest_plasma_frequency_eV": 2.35, "resistivity_times_mean_free_path_along_best_axis_1e-16_ohm_m2": 36.0, "resistivity_times_mean_free_path_along_worst_axis_1e-16_ohm_m2": 52.1}, "structure": {"cell": {"a": 5.093, "b": 4.439, "c": 5.326}, "sites": [["La", "2e", 0.25, 0, 0.2122], ["In", "2f", 0.25, 0.5, 0.6962]], "relaxed_in": "r²SCAN", "starting_structure": "a calculated one from the Alexandria database"}, "ground_state": {"method": "r²SCAN", "program": "dft", "energy_above_hull_meV_per_atom": 11, "magnetic_order": "none"}, "notes_on_the_results": {"notes": ["The plasma frequency is 2.35 eV along a, 2.00 along c and 2.00 along b, with a root mean square of 2.12. On their own k-mesh, these sums have 0.35 states per eV and atom at the Fermi level.", "The resistivity times λ is 36.0 × 10⁻¹⁶ Ω m² along a, 49.5 along c and 52.1 along b, with a harmonic mean of 44.6.", "The remaining notes are on the crystal's structure and ground state.", "The crystal lies 11 meV per atom above another structure of this formula, one from our own calculations in space group I4/mmm."]}, "run_times": {"this_property": ["r²SCAN single point with band energies, 4 runs (4 atoms, 420 k-points): from 18 s (bands at 120 k-points) to 31 s (bands at 320 k-points) on 4 vCPUs (Intel Xeon), summing to 91 s.", "r²SCAN single point with band energies (4 atoms, 420 k-points, bands at 728 k-points): 9 s on 16 vCPUs (Intel Xeon).", "BoltzTraP2, band interpolation and Boltzmann transport, 3 runs (4 atoms, 5 bands): from 5 s (120 irreducible k-points) to 7 s (728 irreducible k-points) on 4 vCPUs (AMD EPYC), summing to 17 s.", "Together these used 9.6 vCPU-minutes."]}}